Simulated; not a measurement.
{"formula": "Ca4Ag3Ga", "space_group": "Pmm2", "property": "Bader charges", "method": {"name": "r²SCAN, with Bader's analysis of the density", "program": "our DFT code", "known_error": "In our tests on over 100 crystals, our DFT code's and VASP's mean charges of an element differed by 0.01 e in the median, and by about 0.3 e at most, in perchlorates, where our DFT code's match a calculation with all the electrons."}, "notes": ["Sites are numbered by element in the order of the structure's list, and are given only where an element's atoms differ by 0.05 e or more.", "A Bader charge is not an oxidation state: in a salt it's usually smaller, and in an alloy it also counts how the atoms share the space.", "Our own script averages the atoms' charges, and gives any maximum of the density on a bond between two like atoms of a non-metal or metalloid to those atoms.", "Electrons between the atoms, as in an electride, count as an atom's unless the density has a maximum there."], "values": {"mean_charges_e": {"Ca": 1.34, "Ag": -1.35, "Ga": -1.32}, "charges_of_unlike_sites_e": {"Ag1": -1.29, "Ag2": -1.34, "Ag3": -1.41}, "mean_basin_volumes_Å3": {"Ca": 16.2, "Ag": 37.0, "Ga": 36.4}}, "structure": {"cell": {"a": 4.028, "b": 4.667, "c": 11.295}, "sites": [["Ca", "1a", 0, 0, 0], ["Ca", "1b", 0, 0.5, 0.2828], ["Ca", "1c", 0.5, 0, 0.4975], ["Ca", "1d", 0.5, 0.5, 0.7869], ["Ag", "1a", 0, 0, 0.7137], ["Ag", "1b", 0, 0.5, 0.5687], ["Ag", "1c", 0.5, 0, 0.2062], ["Ga", "1d", 0.5, 0.5, 0.0714]], "relaxed_in": "r²SCAN", "starting_structure": "a calculated one from the Alexandria database"}, "ground_state": {"method": "r²SCAN", "program": "our DFT code", "energy_above_hull_meV_per_atom": 23, "magnetic_order": "none"}, "run_times": {"this_property": ["Our DFT code, r²SCAN single point with Bader charges (8 atoms, 432 k-points): 33 s on 4 vCPUs (AMD EPYC)."]}}